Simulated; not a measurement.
{"formula": "ZrSe3", "space_group": "Cmcm", "property": "surface energy and band edges", "of": {"face": "(0 1 0)", "termination": "2 Se, with Zr at 1.63 Å beneath it as cut"}, "method": {"name": "r²SCAN+rVV10 on a slab, with HSE06 for the band edges that are marked so", "program": "dft", "known_error": "In our tests on ten faces, ionisation energies were on average 0.4 eV off in HSE06 and 0.8 in r²SCAN, and up to 1.1 and 1.7 too low (MgO), and seven faces' affinities 0.3 and 0.4 eV off on average, and up to 0.9 and 1.2; the surface energy is untested."}, "notes": ["Layers, chains or molecules can stay where the learned potential left them, with forces under the limit, so the outer atoms' moves are unsure.", "The cut breaks no bond between nearest neighbours.", "The slab is bare and stoichiometric. A learned potential (PET-OMat) chose its cut and starting positions, from which r²SCAN+rVV10 relaxed it, with its middle held. A reconstruction may have been missed."], "caution": "The crystal's structure or ground state is in some doubt; see the notes after the results.", "structure": {"cell": {"a": 5.436, "b": 19.131, "c": 3.763}, "sites": [["Zr", "4c", 0, 0.173, 0.25], ["Se", "4c", 0, 0.7232, 0.25], ["Se", "8g", 0.2162, 0.9121, 0.25]], "relaxed_in": "r²SCAN+rVV10", "starting_structure": "a calculated one from the Alexandria database", "slab": {"atoms": 24, "thickness_A": 28.7, "surface_cell": {"a": 3.76, "b": 5.44, "gamma": 90.0}}}, "values": {"surface_energy_J_per_m2": 0.15, "cleavage_energy_meV_per_A2": 18.7, "ionisation_energy_eV": 5.58, "electron_affinity_eV": 5.02, "ionisation_energy_hse06_eV": 5.77, "electron_affinity_hse06_eV": 4.77, "gap_at_face_eV": 0.56, "tensile_surface_stress_averaged_over_directions_N_per_m": 0.0, "outer_atoms_move_out_from_slab_middle_A": {"Se": 0.01}}, "ground_state": {"method": "r²SCAN+rVV10", "program": "dft", "energy_above_hull_meV_per_atom": 6, "magnetic_order": "none"}, "notes_on_the_results": {"notes": ["The remaining notes are on the crystal's structure and ground state.", "The crystal lies 6 meV per atom above another structure of this formula, a measured one (COD 1538873) in space group P2_1/m.", "At its size, the gap in r²SCAN+rVV10 is typically 20 to 40% too narrow, by our tests, and can be under half the real one."]}, "run_times": {"this_property": ["The learned potential PET-OMat, first guess at the structure, which DFT may not use (8 atoms): 10 s on 4 vCPUs (AMD EPYC).", "The learned potential PET-OMat, screening and relaxations of candidate slabs, 3 runs (at most 128 atoms): from 36 s (1 face) to 4.5 min (13 faces) on 16 vCPUs (AMD EPYC), summing to 6.3 min.", "r²SCAN+rVV10 relaxation in a fixed cell, 10 runs (cell with vacuum): from 7 s (16 atoms, 30 k-points, 4 steps) to 88 s (40 atoms, 12 k-points, 6 steps) on 16 vCPUs, summing to 7.5 min.", "r²SCAN+rVV10 single point, 7 runs: from 15 s (16 atoms, 15 k-points, cell with vacuum) to 51 s (24 atoms, 10 k-points, cell with vacuum) on 4 vCPUs (Intel Xeon), summing to 3.4 min.", "r²SCAN+rVV10 single point, 11 runs (cell with vacuum): from 18 s (24 atoms, 10 k-points) to 74 s (40 atoms, 24 k-points) on 16 vCPUs, summing to 5.2 min.", "r²SCAN+rVV10 single point with band energies, 5 runs (cell with vacuum): from 15 s (24 atoms, 48 k-points, bands at 33 k-points) to 2.1 min (40 atoms, 24 k-points, bands at 21 k-points) on 16 vCPUs, summing to 5.2 min.", "r²SCAN+rVV10 single point with band energies, 2 runs (8 atoms, bands at 1 k-point): 11 s (105 k-points) and 11 s (96 k-points) on 4 vCPUs (Intel Xeon).", "HSE06 single point with band energies (8 atoms, 105 k-points, bands at 4 k-points): 33 s on 16 vCPUs (AMD EPYC).", "HSE06 single point, 5 runs (cell with vacuum): from 36 s (16 atoms, 15 k-points) to 1.7 min (24 atoms, 10 k-points) on 16 vCPUs, summing to 5.3 min.", "Together these used 8.3 vCPU-hours.", "These runs were for 5 cuts of its faces together."]}}